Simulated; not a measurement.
{"formula": "Au2SiS3", "space_group": "Pnnm", "property": "refractive index and optical absorption", "method": {"name": "r²SCAN+rVV10 by independent particles, moved to HSE06's gap, without excitons, local fields, phonons or spin–orbit coupling", "program": "dft", "known_error": "In our tests on 54 crystals with direct gaps over 1.2 eV, it missed the refractive index measured below the gap by 3% on average, while Abbe numbers were about a quarter too high, and absorption near the edge was often only half the measured."}, "notes": ["Local fields would lower the index and the absorption most for light polarised perpendicular to its layers. In our tests on four layered semiconductors, that index less the one within the layers was 0.2 to 0.6 too high, so a large birefringence may be half the real one, and a small one many times too small or of the wrong sign. If p, d or f levels of Au form a band edge, spin–orbit coupling mixes them, which can brighten a weak or forbidden transition, though not one that parity forbids, and can shrink the spread between polarisations.", "The onsets share the error of HSE06's gap. In our tests on 150 semiconductors to which it gave 1 to 4 eV, HSE06 missed the measured gap by 0.3 eV on average, and was up to about 1 eV too narrow in ionic ones.", "The remaining notes are on the crystal's structure and ground state.", "The gap in r²SCAN+rVV10 is typically 20 to 30% too narrow, by our tests.", "With spin–orbit coupling a gap in r²SCAN+rVV10 is usually too narrow, so it needn't be nearer the real one than the gap without."], "caution": "Some of these results are doubtful; see the notes after them.", "structure": {"cell": {"a": 5.978, "b": 7.781, "c": 11.595}, "sites": [["Au", "4e", 0, 0, 0.1269], ["Au", "4f", 0, 0.5, 0.3492], ["Si", "4g", 0.3685, 0.3475, 0], ["S", "4g", 0.2754, 0.6144, 0], ["S", "8h", 0.2491, 0.7286, 0.3442]], "relaxed_in": "r²SCAN+rVV10", "starting_structure": "a guess, made by putting other elements into another crystal's structure, and relaxing or resizing it with learned potentials"}, "values": {"refractive_index_at_long_wavelengths": 2.53, "electronic_permittivity": 6.4, "refractive_index_at_589_nm": 2.72, "refractive_index_at_589_nm_by_polarisation": {"along a": 2.79, "along b": 2.73, "along c": 2.64}, "birefringence_at_long_wavelengths": 0.198, "birefringence_at_589_nm": 0.144, "abbe_number": null, "onset_of_direct_absorption_at_1_per_μm_eV": 2.6, "onset_above_band_gap_eV": 0.54, "onset_of_direct_absorption_at_10_per_μm_eV": 3.35, "direct_absorption_at_589_nm_per_μm": 0.36, "efficiency_of_an_ideal_solar_cell_0.5_μm_thick_by_direct_absorption_percent": 11.9}, "ground_state": {"method": "r²SCAN+rVV10", "program": "dft", "energy_above_hull_meV_per_atom": 60, "magnetic_order": "none"}, "notes_on_the_results": {"notes": ["Every transition is moved up by 0.62 eV, which makes the least direct gap 2.08 eV, as in HSE06. The band gap in HSE06 is 2.06 eV, and without phonons nothing is absorbed between the two.", "The transition across r²SCAN+rVV10's least direct gap, at Γ, is weak: its Kane energy 2|p|²/m is 0.32 eV, as a mean over polarisations (0.00 along a, 0.00 along b and 0.97 along c). The first transition at that point whose mean Kane energy is 1 eV or more lies 0.83 eV higher.", "Direct absorption that is under 1 per μm, but can still matter in a thick piece, begins at the least direct gap of 2.08 eV.", "Some polarisation reaches 1 per μm at 2.10 eV, and at 3.05 eV all of them do, a spread of 0.95 eV. By axis, it is first reached at 2.57 eV along a, 3.05 eV along b and 2.10 eV along c. In between, the strongest absorption falls back to 1.3 per μm, at 2.52 eV.", "Up to 9 eV, the mean ε₂, smoothed by 0.1 eV, has a peak of 8.9 at 5.8 eV.", "Light of 589 nm lies above the direct gap, so the index there is the real part of a complex one, which we haven't tested and which can change fast with the wavelength. The mean index rises by 0.1766 from 656 to 486 nm, for an Abbe number of 9.8, which doesn't count, since the crystal absorbs at or near those wavelengths.", "Sunlight (AM1.5G) offers 13.4 mA/cm² above the band gap of 2.06 eV, of which a film 500 nm thick on a mirror, with no reflection at its front, absorbs 7.4. With only the radiative loss of a perfect absorber with that gap, a film's efficiency would be 11.9%.", "Spin–orbit coupling, which is left out, narrows the least direct gap by 0.12 eV, and may move the onsets by as much.", "The remaining notes are on the crystal's structure and ground state.", "The crystal's relaxation began in space group P2_1/c with 24 atoms in the primitive cell, and ended within 0.03 Å of the higher symmetry of space group Pnnm."]}, "run_times": {"this_property": ["HSE06 single point with band energies (24 atoms, 32 k-points, bands at 5 k-points): 32 s on 32 vCPUs (Intel Xeon).", "r²SCAN+rVV10 single point with independent-particle optics (24 atoms, 36 k-points, 18-point k-mesh for the optics, 221 bands, k·p interpolation between the k-points): 41 s on 16 vCPUs (Intel Xeon).", "r²SCAN+rVV10 single point with independent-particle optics (24 atoms, 36 k-points, 1 k-point for the optics, 35 empty bands): 22 s on 16 vCPUs (Intel Xeon).", "Together these used 34 vCPU-minutes."]}}